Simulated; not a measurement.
{"formula": "Rb3Ta2AsS11", "space_group": "Cc", "property": "relaxed structure and ground state", "method": {"name": "MS2", "program": "VASP 6.6.1", "in_general": "The crystal is relaxed with density functional theory in VASP, a plane-wave PAW code, using MS2, a meta-GGA functional, with spin. DFT starts from a learned potential's guess (PET-MAD or PET-OMat) where that lies near the starting structure, and from the starting structure too where the guess goes far. A few collinear magnetic orders are tried wherever a moment survives, and the relaxation keeps the starting symmetry unless such an order lowers it. All this is at 0 K, for perfectly ordered crystals, without zero-point energy, spin–orbit coupling, a Hubbard U or long-range dispersion forces. VASP gives the energies, forces and stresses, and our own optimiser moves the atoms and the cell, with the stress corrected for the finite cutoff. In our tests, runs on one structure settled in states up to 0.17 eV per atom apart, and volumes were up to 8% too small."}, "values": {"volume_Å3_per_atom": 27.09, "density_g_per_cm3": 3.77, "formation_energy_eV_per_atom": -0.923, "band_gap_eV": 2.26, "least_direct_gap_eV": 2.33, "magnetic_order": "none"}, "structure": {"cell": {"a": 14.537, "b": 13.174, "c": 9.725, "beta": 98.42}, "sites": [["Rb", "4a", 0, 0.0655, 0], ["Rb", "4a", 0.1187, 0.4139, 0.7599], ["Rb", "4a", 0.2509, 0.0709, 0.66], ["Ta", "4a", 0.2002, 0.2304, 0.2772], ["Ta", "4a", 0.3875, 0.2938, 0.0951], ["As", "4a", 0.4663, 0.16, 0.834], ["S", "4a", 0.0324, 0.1644, 0.6821], ["S", "4a", 0.0983, 0.3001, 0.0772], ["S", "4a", 0.1169, 0.3404, 0.4263], ["S", "4a", 0.1359, 0.0847, 0.3292], ["S", "4a", 0.2069, 0.2087, 0.0265], ["S", "4a", 0.2997, 0.4507, 0.0371], ["S", "4a", 0.3035, 0.4022, 0.2405], ["S", "4a", 0.3283, 0.2537, 0.4706], ["S", "4a", 0.3664, 0.1732, 0.3033], ["S", "4a", 0.4033, 0.3129, 0.8458], ["S", "4a", 0.406, 0.1105, 0.0264]], "relaxed_in": "MS2", "starting_structure": "a measured one from the Crystallography Open Database", "before_relaxation": {"space_group": "Cc", "cell": {"a": 14.44, "b": 12.801, "c": 9.569, "beta": 99.29}, "sites": [["Rb", "4a", 0, 0.0663, 0], ["Rb", "4a", 0.1193, 0.4194, 0.7569], ["Rb", "4a", 0.2507, 0.0773, 0.6703], ["Ta", "4a", 0.2014, 0.2295, 0.277], ["Ta", "4a", 0.3872, 0.2915, 0.0916], ["As", "4a", 0.4683, 0.1561, 0.8298], ["S", "4a", 0.0332, 0.1669, 0.6801], ["S", "4a", 0.0978, 0.3037, 0.073], ["S", "4a", 0.1197, 0.3425, 0.4296], ["S", "4a", 0.1335, 0.0831, 0.33], ["S", "4a", 0.2045, 0.2077, 0.0213], ["S", "4a", 0.3, 0.4543, 0.0349], ["S", "4a", 0.306, 0.4042, 0.241], ["S", "4a", 0.3334, 0.2501, 0.4741], ["S", "4a", 0.3675, 0.1667, 0.303], ["S", "4a", 0.4019, 0.3134, 0.838], ["S", "4a", 0.4046, 0.1026, 0.0206]]}}, "measured": ["Measured at 100 K: a = 14.440 Å, b = 12.801 Å, c = 9.569 Å and β = 99.29° (Bera et al., Journal of the American Chemical Society, 2008; COD 4101694). The relaxed volume is 5.5% larger. In the measured cell, the relaxed fractional coordinates put every atom within 0.14 Å of its measured place. One Rb atom's nearest As in the measured crystal lies at 3.86 Å, and in the relaxed one those two lie 4.05 Å apart. Either the calculation or the measurement may be at fault, since published coordinates are often much less sure than the cell."], "notes_on_the_results": {"notes": ["Relaxed Rb₃Ta₂AsS₁₁: space group Cc, 34 atoms in the primitive cell, 27.09 Å³ per atom, 3.77 g/cm³", "Neighbours: Rb1 has 10 S at 3.35 to 3.83 Å [2 more S at 4.15 to 4.27 Å]. Rb2 has 11 S at 3.38 to 4.16 Å and 1 As at 4.05 Å [1 more S at 4.31 Å]. Rb3 has 10 S at 3.24 to 4.14 Å and 1 As at 3.53 Å [1 more S at 4.29 Å]. Ta1 has 7 S at 2.23 to 2.77 Å [distorted TaS₇ pentagonal bipyramid]. Ta2 has 7 S at 2.22 to 2.84 Å [distorted TaS₇ pentagonal bipyramid]. As has 3 S (1 at 2.22, 1 at 2.24 and 1 at 2.27 Å) and 2 Rb at 3.53 and 4.05 Å. S1 and S4 have 1 Ta at 2.22 to 2.23 Å and 4 Rb at 3.24 to 3.56 Å. S2 and S8 have 1 S at 2.08 to 2.10 Å, 1 Ta at 2.44 to 2.46 Å (S–S–Ta 65 to 66°) and 2 Rb at 3.33 to 3.48 Å. S3 has 1 As at 2.24 Å, 1 Ta at 2.49 Å (As–S–Ta 107°) and 2 Rb at 3.38 and 3.62 Å. S5 has 1 S at 2.10 Å, 2 Ta at 2.47 and 2.84 Å and 4 Rb at 3.53 to 4.13 Å. S6 has 1 S at 2.07 Å, 1 Ta at 2.45 Å (S–S–Ta 65°) and 3 Rb (1 at 3.35, 1 at 3.51 and 1 at 4.06 Å). S7 has 1 S at 2.07 Å, 2 Ta at 2.46 and 2.77 Å and 2 Rb at 3.55 and 3.64 Å. S9 has 1 S at 2.08 Å, 2 Ta at 2.51 and 2.63 Å and 2 Rb at 3.80 and 3.92 Å. S10 has 1 As at 2.22 Å, 1 Ta at 2.48 Å (As–S–Ta 93°) and 1 Rb at 3.83 Å. S11 has 1 As at 2.27 Å, 1 Ta at 2.53 Å (As–S–Ta 91°) and 3 Rb (1 at 3.57, 1 at 3.65 and 1 at 3.96 Å). The shortest Ta–Ta distance is 3.56 Å.", "Formation energy: −0.923 eV per atom, from bcc Rb (space group Im-3m), bcc Ta (space group Im-3m), grey As (space group R-3m) and orthorhombic S₈ (space group Fddd).", "Magnetism: no moments survive from a start with parallel spins.", "Band gap (MS2): 2.26 eV, indirect, from Γ to a point near k = (0.85, 0, −0.58). The least direct gap is 2.33 eV, at a point near k = (0.8, 0.07, 0.37). Here k is in the reciprocal axes of the conventional cell."]}, "run_times": {"this_calculation": ["The learned potential PET-MAD, first guess at the structure, which DFT may not use (34 atoms): 19 s on 4 vCPUs (AMD EPYC).", "VASP, MS2 single point, 2 runs (34 atoms): 9.7 min (24 k-points) and 19 min (9 k-points, spin-polarised, light settings) on 16 vCPUs (AMD EPYC).", "The learned potential PET-OMat, finite-difference Hessian to precondition DFT's relaxation (34 atoms): 17 s on 4 vCPUs (Intel Xeon).", "VASP, MS2 relaxation (34 atoms, 9 k-points, 6 steps): 27 min on 16 vCPUs (AMD EPYC).", "VASP, MS2 single point with band energies (34 atoms, 12 k-points, bands at 148 k-points): 84 min on 16 vCPUs (Intel Xeon).", "Together these used 37 vCPU-hours."]}}